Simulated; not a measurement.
{"formula": "Ti2Mn4Ge3C3", "space_group": "C2/c", "property": "relaxed structure and formation energy", "method": {"name": "r²SCAN", "program": "dft", "known_error": "On magnetic metals in our tests, it missed measured formation enthalpies by 0.08 eV per atom and volumes by 2% on average. Its competing phases and elements may have used any of our builds. Put on one zero, their energies agreed within 0.13 meV per atom in nine of ten, but about one magnetic run in fifty ended in another state."}, "notes": ["A learned potential took the relaxation's first steps, and DFT finished it. No distortion of lower symmetry was looked for, except any that an order of spins or orbitals brings, so the crystal may be unstable against one.", "The hull is built from a list of measured and predicted phases of these elements, in the same method. Most of those were relaxed by a learned potential and then loosely by DFT, which in a few left the potential's cell as it was.", "In our tests the cohesive energies of 22 transition metals missed by 0.4 eV per atom on average, and a compound carries its elements' errors in proportion.", "The states at the Fermi level are averaged over about 0.1 eV.", "A label such as Mn1 counts that element's sites, in the structure's order.", "Our list of phases has no other structure of this formula, so none was compared.", "r²SCAN can give a metal moments that are too large, or that the real one lacks, and can choose the wrong order."], "structure": {"cell": {"a": 9.109, "b": 5.17, "c": 12.853, "beta": 103.81}, "sites": [["Ti", "8f", 0.0521, 0.0838, 0.9072], ["Mn", "8f", 0.1145, 0.4183, 0.0879], ["Mn", "8f", 0.2197, 0.4172, 0.4125], ["Ge", "4e", 0, 0.5587, 0.25], ["Ge", "8f", 0.1787, 0.0923, 0.2504], ["C", "4c", 0.25, 0.25, 0], ["C", "8f", 0.0827, 0.2488, 0.4998]], "relaxed_in": "r²SCAN", "before_relaxation": {"source": "a calculated one from the Open Quantum Materials Database", "space_group": "C2/c", "cell": {"a": 9.005, "b": 5.172, "c": 12.367, "beta": 103.85}, "sites": [["Ti", "8f", 0.049, 0.0824, 0.9002], ["Mn", "8f", 0.1116, 0.4135, 0.0825], ["Mn", "8f", 0.224, 0.4199, 0.4176], ["Ge", "4e", 0, 0.5427, 0.25], ["Ge", "8f", 0.1866, 0.1029, 0.25], ["C", "4c", 0.25, 0.25, 0], ["C", "8f", 0.0857, 0.2564, 0.5]]}}, "values": {"formation_energy_eV_per_atom": -0.328, "energy_above_hull_meV_per_atom": 102, "cohesive_energy_eV_per_atom": 5.06, "band_gap_eV": 0.0, "states_at_fermi_level_per_eV_per_atom": 0.28, "unenhanced_sommerfeld_coefficient_mJ_per_K2_per_mol_of_atoms": 0.66, "density_g_per_cm3": 6.43, "volume_Å3_per_atom": 12.25, "magnetic_order": "antiferromagnetic", "kind_of_order_is_decided_in_this_method": true, "net_moment_μB_per_formula_unit": 0.0, "dimensions_of_bonding": 3, "is_polar": false, "nearest_neighbours_Å": {"Mn–C": 2.04, "Ti–C": 2.07, "Mn–Ge": 2.61}, "neighbours": {"Ti": "3 C (1 at 2.07 and 2 at 2.09 Å), 3 Ge (1 at 2.70 and 2 at 2.71 Å), 8 Mn at 2.84 to 3.04 Å and 1 Ti at 2.90 Å", "Mn1 and Mn2": "3 C at 2.04 to 2.07 Å, 3 Ge at 2.61 to 2.64 Å, 5 Mn at 2.79 to 3.04 Å and 4 Ti at 2.84 to 3.04 Å", "Ge1 and Ge2": "4 Mn at 2.61 to 2.64 Å, 2 Ti at 2.70 to 2.71 Å and 4 Ge at 2.89 to 2.93 Å", "C1 and C2": "4 Mn at 2.04 to 2.07 Å and 2 Ti at 2.07 to 2.09 Å [CMn₄Ti₂ octahedron, angles 85 to 95°]"}, "lowest_mixture_of_other_formulas": [{"formula": "Mn5Ge3", "space_group": "P6_3/mcm", "share_of_atoms": 0.533, "formation_energy_eV_per_atom": -0.193, "structure_is_from": "the Materials Project"}, {"formula": "TiC", "space_group": "Fm-3m", "share_of_atoms": 0.333, "formation_energy_eV_per_atom": -0.98, "structure_is_from": "the Materials Project"}, {"formula": "C", "share_of_atoms": 0.083}, {"formula": "Ge", "share_of_atoms": 0.05}], "energy_above_that_mixture_meV_per_atom": 102}, "notes_on_the_results": {"notes": ["Through its 3 C, Ti shares edges with 1 Ti and 2 Mn, and corners with 1 Ti (Ti–C–Ti 180°) and 8 Mn. Through its 3 C, each Mn shares edges with 1 Ti and 2 Mn, and corners with 4 Ti and 5 Mn (Mn–C–Mn 93 to 180°). That count leaves out Ge.", "The formation energy is relative to ω-Ti (lower in r²SCAN than its usual form), antiferromagnetic δ-Mn (lower in r²SCAN than its usual form), diamond Ge and graphite."]}, "run_times": {"relaxation_and_ground_state": ["The learned potential PET-OMat, first guess at the structure, which DFT may not use (24 atoms): 8 s on 4 vCPUs (Intel Xeon).", "r²SCAN single point (24 atoms, 36 k-points, spin-polarised): 60 s on 4 vCPUs (Intel Xeon).", "r²SCAN single point, 62 runs: from 21 s (24 atoms, 192 k-points, light settings) to 3.3 min (24 atoms, 300 k-points, spin-polarised) on 16 vCPUs, summing to 84 min.", "r²SCAN relaxation, 5 runs (24 atoms, 144 k-points): from 52 s (8 steps) to 2.9 min (spin-polarised, 6 steps) on 16 vCPUs (Intel Xeon), summing to 9.4 min.", "r²SCAN single point with band energies (24 atoms, 300 k-points, bands at 234 k-points, spin-polarised): 3.1 min on 16 vCPUs (Intel Xeon).", "Together these used 26 vCPU-hours."]}}